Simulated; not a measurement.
{"material": "AlN with Sc on 33.3% of the cation sites, as a (0001) film at -3% biaxial strain", "series": ["AlN with n Sc on cation sites, in a cell of 48 formula units, as a film at -3% strain: the number n changes", "AlN with 16 Sc on cation sites, in a cell of 48 formula units, as a film: the strain changes", "AlN with 16 X on cation sites, in a cell of 48 formula units, as a film at -3% strain: the element X changes"], "method": "Plane-wave PAW DFT in our DFT code, with static nuclei, in a neutral periodic cell of 48 formula units, Al32Sc16N48. Structures were searched with the learned potential PET-MAD, which also proposed the steps, and relaxed on r²SCAN+rVV10's forces at the k-point (¼, ¼, ¼). Values in r²SCAN, PBEsol and LDA are each relaxed again in that functional, on its own lattice, and HSE06's are single points on the r²SCAN+rVV10 structures. Energies, gaps and charges are taken on four k-points that include Γ, after a search for lower electronic states, which also tries spin in the main method, and in the others if the gap is narrow. A gap is between the last filled and the first empty level there, a defect's included. The smooth cutoff is centred at 570 eV, or 510 eV in HSE06. The film is a bulk cell with no surfaces, whose plane is held at this strain from the same composition's stress-free wurtzite phase (positive is tensile). Its height is free. The cations are in one fixed quasi-random arrangement. Coordinations are Hoppe's effective ones, with their weighted bond lengths. The layered structure is the wurtzite's own cell, relaxed with each column's mean buckling held at zero, so it needn't be a minimum. Two cells' levels are lined up by the mean electrostatic potential at their N atoms. There is no vibrational, surface or interface energy.", "known_errors": ["The checks against measurements give mean differences, for r²SCAN+rVV10 unless another method is named. Our marks were set beforehand. A value's is in brackets, and changes between compositions or stresses have to be within 50% of their size, with 80% going the right way.", "The lattice constant a, against AlScN and GaScN films: 0.8% off on 13 values (mark 1%); the changes are 31% off; 9 of 9 go the right way. This met our marks.", "The ratio c/a, against AlScN, AlBN, GaScN and ZnMgO films: 0.9% off on 20 values (mark 1.5%); the changes are 33% off; 12 of 12 go the right way. This met our marks.", "The HSE06 gap, against AlScN, AlBN, AlYN and ZnMgO films: 12% off on 13 values (mark 10%); the changes are 39% off; 7 of 8 go the right way. This missed our marks.", "The dopant's share past which rock salt is lower than wurtzite, against where it first appears in films: 33% off on 4 values (mark 25%). This missed our marks. It's 49% against 35 to 40% in AlScN, 37% against 58% in ZnMgO, and 19% against 30% in AlCrN.", "Other dopants weren't checked, nor the effects of vacancies or strain.", "VASP's r²SCAN+rVV10 differs by 1% on 7 energies (of 339 meV per formula unit on average).", "In undoped crystals, on 33 energies (of 350 meV per formula unit on average), the differences from the RPA are 3% for r²SCAN+rVV10, 5% for r²SCAN, 9% for PBEsol, 6% for LDA and 4% for HSE06.", "A doped cell's stress-free phases are searched twice, the second time harder. So a lower form may remain.", "Another quasi-random arrangement of the dopants changed 36 energies between phases by 5% on average, and 27 meV per formula unit at most."], "energy_over_the_wurtzite_phase_meV_per_formula_unit": {"layered hexagonal (held flat)": {"r²SCAN+rVV10": 467.8, "r²SCAN": 476.7, "PBEsol": 417.4, "LDA": 415.1, "HSE06": 462.4, "methods_agree_on_the_sign": "yes"}}, "lowest_of_these": {"r²SCAN+rVV10": "wurtzite", "r²SCAN": "wurtzite", "PBEsol": "wurtzite", "LDA": "wurtzite", "HSE06": "wurtzite"}, "changes": {"from": "AlN with Sc on 33.3% of the cation sites, as a (0001) film at 0% biaxial strain", "the layered hexagonal (held flat) phase's energy over the wurtzite phase's, in meV per formula unit": {"r²SCAN+rVV10": 239.0, "r²SCAN": 235.8, "PBEsol": 232.0, "LDA": 238.4, "HSE06": 235.0, "methods_agree_on_the_sign": "yes"}, "the wurtzite phase's gap, in eV": {"r²SCAN+rVV10": 0.26, "r²SCAN": 0.23, "PBEsol": 0.33, "LDA": 0.35, "HSE06": 0.28, "methods_agree_on_the_sign": "yes"}, "the wurtzite phase's last filled and first empty levels, in eV": {"HSE06": [-0.22, 0.06]}}, "phases": {"wurtzite": {"search": "PET-MAD relaxed 17 starts, of which 17 kept this phase, and r²SCAN+rVV10 refined 1.", "r²SCAN+rVV10": {"a_A": 3.164, "c_A": 5.167, "c_over_a": 1.633, "mean_u": 0.3799, "least_and_most_buckling_of_a_column_A": [0.45, 0.72], "volume_per_cation_site_A3": 22.39, "by_element": {"Al": {"coordination": 4.0, "bond_A": 1.886, "bader_charge_e": 2.5}, "Sc": {"coordination": 4.0, "bond_A": 2.049, "bader_charge_e": 1.86}, "N": {"coordination": 3.8, "bond_A": 1.923, "bader_charge_e": -2.29}}, "mean_stress_in_the_plane_GPa": -10.1}, "r²SCAN": {"a_A": 3.166, "c_A": 5.179}, "PBEsol": {"a_A": 3.17, "c_A": 5.162}, "LDA": {"a_A": 3.148, "c_A": 5.112}, "gap_eV": {"r²SCAN+rVV10": 3.96, "r²SCAN": 3.98, "PBEsol": 3.52, "LDA": 3.49, "HSE06": 4.86}}, "layered hexagonal (held flat)": {"r²SCAN+rVV10": {"a_A": 3.164, "c_A": 4.65, "c_over_a": 1.47, "mean_u": 0.5, "least_and_most_buckling_of_a_column_A": [0.0, 0.0], "volume_per_cation_site_A3": 20.15, "by_element": {"Al": {"coordination": 3.1, "bond_A": 1.782, "bader_charge_e": 2.52}, "Sc": {"coordination": 3.9, "bond_A": 1.986, "bader_charge_e": 1.83}, "N": {"coordination": 3.1, "bond_A": 1.827, "bader_charge_e": -2.29}}, "mean_stress_in_the_plane_GPa": -47.5}, "r²SCAN": {"a_A": 3.166, "c_A": 4.685}, "PBEsol": {"a_A": 3.17, "c_A": 4.607}, "LDA": {"a_A": 3.148, "c_A": 4.526}, "gap_eV": {"r²SCAN+rVV10": 1.88, "r²SCAN": 1.95, "PBEsol": 1.38, "LDA": 1.25, "HSE06": 2.62}, "last_filled_and_first_empty_levels'_shifts_from_the_wurtzite_phase_eV": {"HSE06": [1.57, -0.67]}}}, "r²SCAN+rVV10_structure_of_the_wurtzite_phase": {"cell_A": [[9.491, 0.0, 0.0], [0.0, 10.959, 0.0], [0.0, 0.0, 10.335]], "fractional_positions": {"Al": "0.9986 0.0092 0.9983; 0.1657 0.2452 0.9993; 0.9976 0.1610 0.2481; 0.9942 0.0070 0.5020; 0.1556 0.2528 0.5014; 0.9952 0.1686 0.7502; 0.1620 0.4136 0.7510; 0.9943 0.6712 0.2595; 0.1587 0.9243 0.2561; 0.9921 0.4973 0.5095; 0.9942 0.6676 0.7448; 0.1596 0.9201 0.7492; 0.3322 0.1684 0.2588; 0.5060 0.4098 0.2544; 0.5095 0.2497 0.4946; 0.3356 0.4950 0.0052; 0.5022 0.7472 0.9962; 0.5087 0.9202 0.2576; 0.5117 0.7507 0.5048; 0.5057 0.9133 0.7436; 0.8321 0.2471 0.9949; 0.6710 0.1619 0.2578; 0.6743 0.9985 0.5015; 0.8333 0.2485 0.5041; 0.6729 0.1634 0.7433; 0.8320 0.4137 0.7475; 0.6614 0.4991 0.9959; 0.8374 0.9206 0.2571; 0.6750 0.5009 0.5055; 0.8313 0.7516 0.5050; 0.6724 0.6684 0.7467; 0.8380 0.9202 0.7447", "Sc": "0.1612 0.4109 0.2467; 0.9960 0.4951 0.9881; 0.1559 0.7548 0.0041; 0.1611 0.7534 0.4956; 0.3340 0.9962 0.0076; 0.5036 0.2526 0.0072; 0.3373 0.0012 0.4870; 0.3307 0.1638 0.7413; 0.5060 0.4151 0.7465; 0.3382 0.6711 0.2398; 0.3352 0.4958 0.4940; 0.3335 0.6700 0.7558; 0.6695 0.9994 0.9976; 0.8302 0.4124 0.2520; 0.8293 0.7536 0.9957; 0.6675 0.6688 0.2524", "N": "0.9977 0.0010 0.1857; 0.1648 0.2323 0.1838; 0.9948 0.1683 0.4355; 0.1480 0.4144 0.4451; 0.9993 0.0064 0.6862; 0.1496 0.2545 0.6845; 0.9992 0.1720 0.9364; 0.1795 0.4071 0.9390; 0.9955 0.5151 0.1865; 0.1532 0.7601 0.2086; 0.9834 0.6575 0.4432; 0.1493 0.9292 0.4353; 0.9978 0.4997 0.6978; 0.1531 0.7566 0.6977; 0.9949 0.6656 0.9237; 0.1550 0.9283 0.9325; 0.3359 0.0002 0.2187; 0.5035 0.2432 0.2098; 0.3302 0.1871 0.4438; 0.5213 0.4127 0.4386; 0.3331 0.9832 0.6894; 0.5140 0.2406 0.6770; 0.3282 0.1685 0.9412; 0.4974 0.4250 0.9433; 0.3450 0.4875 0.1916; 0.5072 0.7693 0.1759; 0.3491 0.6755 0.4417; 0.5210 0.9097 0.4389; 0.3213 0.4949 0.6916; 0.5144 0.7519 0.6859; 0.3362 0.6610 0.9626; 0.5008 0.9036 0.9254; 0.6712 0.0009 0.2019; 0.8329 0.2361 0.1811; 0.6728 0.1628 0.4419; 0.8330 0.4126 0.4541; 0.6706 0.9988 0.6875; 0.8338 0.2491 0.6881; 0.6743 0.1703 0.9254; 0.8153 0.4078 0.9328; 0.6564 0.4942 0.1789; 0.8427 0.7606 0.1970; 0.6713 0.6647 0.4524; 0.8373 0.9167 0.4438; 0.6815 0.5076 0.6866; 0.8341 0.7548 0.6907; 0.6561 0.6593 0.9318; 0.8468 0.9264 0.9264"}}, "run_times": ["one phase's search with PET-MAD, and its r²SCAN+rVV10 relaxations in our DFT code (96 atoms): 167 s on 4 vCPUs (AMD EPYC).", "one phase's search with PET-MAD, and its r²SCAN+rVV10 relaxations in our DFT code (96 atoms): 138 s on 8 vCPUs (AMD EPYC).", "one phase's r²SCAN+rVV10 relaxations in our DFT code as a clamped film, with starts and steps from PET-MAD (96 atoms): 153 s on 4 vCPUs (AMD EPYC).", "one route's r²SCAN+rVV10 relaxations and elastic bands in our DFT code, with starts and steps from PET-MAD (96 atoms): 713 s on 8 vCPUs (AMD EPYC).", "r²SCAN+rVV10 single points in our DFT code, with a search for lower electronic states and Bader charges (96 atoms): 261 s on 16 vCPUs (AMD EPYC).", "the phases, bands and saddle relaxed again in r²SCAN, in our DFT code, with steps from PET-MAD (96 atoms): 638 s on 8 vCPUs (AMD EPYC).", "r²SCAN single points in our DFT code, with a search for lower electronic states (96 atoms): 111 s on 16 vCPUs (AMD EPYC).", "the phases, bands and saddle relaxed again in PBEsol, in our DFT code, with steps from PET-MAD (96 atoms): 419 s on 8 vCPUs (AMD EPYC).", "PBEsol single points in our DFT code, with a search for lower electronic states (96 atoms): 25 s on 16 vCPUs (AMD EPYC).", "the phases, bands and saddle relaxed again in LDA, in our DFT code, with steps from PET-MAD (96 atoms): 551 s on 8 vCPUs (AMD EPYC).", "LDA single points in our DFT code, with a search for lower electronic states (96 atoms): 28 s on 16 vCPUs (AMD EPYC).", "HSE06 single points in our DFT code, with a search for lower electronic states (96 atoms): 25 s on one H200."]}